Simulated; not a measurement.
{"formula": "KMnAlO4", "space_group": "P2/m", "property": "electric field gradients and quadrupole couplings", "method": {"name": "r²SCAN+U (U = 1.7 eV on Mn)", "program": "dft", "known_error": "In our tests on 74 crystals, none a known magnet or with a U, 83 quadrupole couplings lay typically 10% from the measured ones, but small ones can be far off, and in four salts with nearly degenerate d orbitals Fe's Mössbauer splittings were mostly 1.6 to 3 times too large."}, "notes": ["The gradients are for atoms at rest. Vzz is the tensor's principal value of largest size. A coupling is the size of eQVzz/h, for the isotope's tabulated quadrupole moment Q (Stone, IAEA, INDC(NDS)-0833, 2021). A site's number counts its element's sites in the structure's order.", "The gradients are those of the magnetic state, whose order, uneven filling of the orbitals or slight distortion can give a site a gradient or an asymmetry that the structure's symmetry forbids. Where it makes a site's atoms differ, the largest is given. An NQR line leaves out the hyperfine field of that order, which would split it.", "The remaining notes are on the crystal's structure and ground state.", "In our tests on oxides, the gap in r²SCAN with a U missed measured ones by 0.5 eV on average, and was about as often too wide as too narrow.", "r²SCAN+U can choose the wrong magnetic order, or give one to a crystal that really has none."], "structure": {"cell": {"a": 4.893, "b": 2.883, "c": 6.483, "beta": 105.81}, "sites": [["K", "1a", 0, 0, 0], ["Mn", "1f", 0, 0.5, 0.5], ["Al", "1g", 0.5, 0, 0.5], ["O", "2m", 0.2213, 0, 0.6571], ["O", "2n", 0.2774, 0.5, 0.3445]], "relaxed_in": "r²SCAN+U (U = 1.7 eV on Mn)", "starting_structure": "a calculated one, made by putting other elements into a structure from the Materials Project or the Crystallography Open Database and relaxing it with the learned potential PET-OMat"}, "values": {"sites": {"K": {"Vzz_1e21_V_per_m2": -5.86, "asymmetry": 0.45, "isotope": "39K", "quadrupole_coupling_size_MHz": 8.54, "highest_NQR_line_MHz": 4.41}, "Mn": {"Vzz_1e21_V_per_m2": -3.14, "asymmetry": 0.62, "isotope": "55Mn", "quadrupole_coupling_size_MHz": 25.1, "highest_NQR_line_MHz": 7.06}, "Al": {"Vzz_1e21_V_per_m2": 1.04, "asymmetry": 0.34, "Vzz_axis": "at 57° to its shortest bond (to O)", "isotope": "27Al", "quadrupole_coupling_size_MHz": 3.7, "highest_NQR_line_MHz": 1.09}, "O1": {"Vzz_1e21_V_per_m2": -5.82, "asymmetry": 0.47, "isotope": "17O", "quadrupole_coupling_size_MHz": 3.61, "highest_NQR_line_MHz": 1.04}, "O2": {"Vzz_1e21_V_per_m2": 5.27, "asymmetry": 0.54, "isotope": "17O", "quadrupole_coupling_size_MHz": 3.26, "highest_NQR_line_MHz": 0.931}}}, "ground_state": {"method": "r²SCAN+U", "program": "dft", "energy_above_hull_meV_per_atom": 10, "magnetic_order": "antiferromagnetic"}, "notes_on_the_results": {"notes": ["By Löwdin's projections, Al's p orbital along the axis of Vzz holds 0.42 electrons, and the two across it 0.45 each on average. These counts move charge from anions to cations, so they compare only between sites with like neighbours, and to about 0.03 electron. In our tests an imbalance of under 0.2 electron followed the gradient poorly.", "The remaining notes are on the crystal's structure and ground state.", "The crystal's relaxation began in space group P-1 with 7 atoms in the primitive cell, and ended within 0.03 Å of the higher symmetry of space group P2/m."]}, "run_times": {"this_property": ["r²SCAN+U single point with electric field gradients (14 atoms, 216 k-points, spin-polarised): 17 s on 16 vCPUs (Intel Xeon).", "r²SCAN+U single point (14 atoms, 216 k-points, spin-polarised): 21 s on 16 vCPUs (Intel Xeon).", "Together these used 10 vCPU-minutes."]}}